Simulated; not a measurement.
{"formula": "Cu2CdSnSe4", "space_group": "I-42m", "property": "relaxed structure and ground state", "method": {"name": "AM05", "program": "VASP 6.6.1", "in_general": "The crystal is relaxed with density functional theory in VASP, a plane-wave PAW code, using AM05, a GGA functional, with spin. DFT starts from a learned potential's guess (PET-MAD or PET-OMat) where that lies near the starting structure, and from the starting structure too where the guess goes far. A few collinear magnetic orders are tried wherever a moment survives, and the relaxation keeps the starting symmetry unless such an order lowers it. All this is at 0 K, for perfectly ordered crystals, without zero-point energy, spin–orbit coupling, a Hubbard U or long-range dispersion forces. VASP gives the energies, forces and stresses, and our own optimiser moves the atoms and the cell, with the stress corrected for the finite cutoff."}, "structure": {"cell": {"a": 5.819, "c": 11.446}, "sites": [["Cu", "4d", 0, 0.5, 0.25], ["Cd", "2a", 0, 0, 0], ["Sn", "2b", 0, 0, 0.5], ["Se", "8i", 0.2457, 0.2457, 0.3583]], "relaxed_in": "AM05", "starting_structure": "a measured one from the Crystallography Open Database", "before_relaxation": {"space_group": "I-42m", "cell": {"a": 5.834, "c": 11.404}, "sites": [["Cu", "4d", 0, 0.5, 0.25], ["Cd", "2a", 0, 0, 0], ["Sn", "2b", 0, 0, 0.5], ["Se", "8i", 0.2379, 0.2379, 0.3624]]}}, "values": {"volume_Å3_per_atom": 24.22, "density_g_per_cm3": 5.78, "formation_energy_eV_per_atom": -0.345, "band_gap_eV": 0.0, "magnetic_order": "none"}, "measured": ["Measured at an unlisted temperature: a = 5.834 Å and c = 11.404 Å (Olekseyuk et al., Journal of Alloys and Compounds 340, 141, 2002; COD 1531985). The relaxed volume is 0.1% smaller. In the measured cell, the relaxed fractional coordinates put every atom within 0.08 Å of its measured place."], "notes_on_the_results": {"notes": ["Relaxed Cu₂CdSnSe₄: space group I-42m, 8 atoms in the primitive cell, 24.22 Å³ per atom, 5.78 g/cm³", "Neighbours: Cu has 4 Se at 2.40 Å [CuSe₄ tetrahedron, angles 105 to 118°]. Cd has 4 Se at 2.65 Å [CdSe₄ tetrahedron, angles 104 to 112°]. Sn has 4 Se at 2.59 Å [SnSe₄ tetrahedron, angles 103 to 113°]. Se has 2 Cu at 2.40 Å, 1 Sn at 2.59 Å and 1 Cd at 2.65 Å.", "Formation energy: −0.345 eV per atom, from fcc Cu (space group Fm-3m), hcp Cd (space group P6_3/mmc), grey Sn (space group Fd-3m) and trigonal Se (space group P3_121).", "Magnetism: no moments. No lower state came from starting with parallel spins.", "Band gap (AM05): none, or under 0.05 eV, as the valence and conduction bands touch or nearly do. The density of states at the Fermi level, averaged over about 0.1 eV, is under 0.02 per eV per atom."]}, "run_times": {"this_calculation": ["VASP, AM05 single point, 4 runs (8 atoms): from 31 s (32 k-points, spin-polarised, light settings) to 47 s (147 k-points, spin-polarised, light settings) on 16 vCPUs (Intel Xeon), summing to 2.4 min.", "The learned potential PET-OMat, finite-difference Hessian to precondition DFT's relaxation (8 atoms): 7 s on 4 vCPUs (Intel Xeon).", "VASP, AM05 relaxation (8 atoms, 5×5×5 k-mesh, 3 steps): 2.0 min on 16 vCPUs (Intel Xeon).", "VASP, AM05 single point with band energies (8 atoms, 245 k-points, bands at 256 k-points): 3.0 min on 16 vCPUs (Intel Xeon).", "Together these used 2.0 vCPU-hours."]}}